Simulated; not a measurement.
{"formula": "CsRb2AsF6", "space_group": "P2_1/c", "property": "band gap", "method": {"name": "HSE06, without phonons or spin–orbit coupling, but for the values that name the coupling", "program": "dft"}, "notes": ["HSE06's band edges were sought on its k-mesh, at points where the ground state's bands lie at or near their edges, and where its own levels pointed to a narrower gap. So a place that symmetry doesn't fix is usually taken from those bands, and is only rough.", "Coordinates of k are in the reciprocal axes of the conventional cell."], "values": {"band_gap_eV": 5.85, "gap_type": "indirect, but nearly direct", "valence_top_at": "zone-boundary point k = (0.5, 0, 0)", "conduction_bottom_at": "near k = (0, 0.33, 0)", "least_direct_gap_eV": 5.88, "least_direct_gap_at": "zone-boundary point k = (0, 0.5, 0.5)", "band_gap_with_spin_orbit_eV": 5.83}, "structure": {"cell": {"a": 6.501, "b": 6.956, "c": 11.186, "beta": 124.28}, "sites": [["Cs", "2a", 0, 0, 0], ["Rb", "4e", 0.2234, 0.0479, 0.7396], ["As", "2d", 0.5, 0, 0.5], ["F", "4e", 0.2035, 0.1589, 0.4647], ["F", "4e", 0.2657, 0.7378, 0.9141], ["F", "4e", 0.4116, 0.0775, 0.2983]], "relaxed_in": "r²SCAN", "starting_structure": "a calculated one from the Alexandria database"}, "ground_state": {"method": "r²SCAN", "program": "dft", "energy_above_hull_meV_per_atom": 89, "band_gap_eV": 4.94, "magnetic_order": "none"}, "notes_on_the_results": {"notes": ["The gap with spin–orbit coupling is HSE06's, less the 0.02 eV that the coupling takes from the gap in r²SCAN on this structure."], "on_the_method": {"known_error": "In our tests on ten ionic halides to which it gave 4 to 6 eV, HSE06 was 1.1 to 2.6 eV narrower than the measured band gap."}}, "run_times": {"this_property": ["HSE06 single point with band energies (20 atoms, 18 k-points, bands at 6 k-points): 17 s on 16 vCPUs (Intel Xeon).", "r²SCAN+SOC single point with band energies (20 atoms, 24 k-points, with a search for the band edges over many further k-points): 26 s on 16 vCPUs (Intel Xeon).", "Together these used 11 vCPU-minutes.", "Of these, the runs added for a study of the band edges with spin–orbit coupling (methods run: r²SCAN+SOC) used 6.9 vCPU-minutes.", "A calculation may also rest on runs that weren't added for it."]}}